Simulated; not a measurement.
{"formula": "Ti3MnCu2Al3", "space_group": "P-62m", "property": "magnetic ground state among collinear orders", "method": {"name": "r²SCAN", "program": "dft", "known_error": "On metals of V to Ni other than oxides and halides in our tests, it told rightly whether a magnet has a net moment or is an antiferromagnet in 82 of 96, made strong magnets' net moments 14% too large on average, and gave moments to 13 of 22 that have no magnetic order. Its competing phases and elements may have used any of our builds. Put on one zero, their energies agreed within 0.13 meV per atom in nine of ten, but about one magnetic run in fifty ended in another state."}, "structure": {"cell": {"a": 7.135, "c": 2.965}, "sites": [["Ti", "3f", 0.2658, 0, 0], ["Mn", "1b", 0, 0, 0.5], ["Cu", "2c", "1/3", "2/3", 0], ["Al", "3g", 0.6142, 0, 0.5]], "relaxed_in": "r²SCAN", "starting_structure": "a calculated one from the Alexandria database"}, "values": {"magnetic_order": "none", "kind_of_order_is_decided_in_this_method": true, "net_moment_μB_per_formula_unit": 0.0}, "ground_state": {"method": "r²SCAN", "program": "dft", "energy_above_hull_meV_per_atom": 122}, "notes_on_the_results": {"notes": ["No lower state came from starting with parallel or opposed spins. The first, coarse run had moments, which died in the relaxation."]}}